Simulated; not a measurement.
{"formula": "PdAsS", "space_group": "Pca2_1", "property": "orbital make-up of the electronic states", "method": {"name": "r²SCAN, with Löwdin's projections of the states", "program": "our DFT code", "known_error": "In our tests on 61 crystals, our DFT code and VASP agreed within 0.05 eV on a centre and 1 point on a share nine times in ten, but another choice of orbitals often changes a share by 10 to 60% of itself, and typically moves a centre by 0.1 eV, or by 0.3 for an early metal's d and 0.7 for a metal's p."}, "notes": ["Our DFT code projects the states on free atoms' orbitals, made orthogonal by Löwdin's method, and our own script averages over energy, so counts and shares are approximate.", "A shell's centre is the mean energy of the middle 80% of its filled states, over all its element's atoms, and its marks are the means around their 10% and 90% points. Its count includes its share of the bonds, so a formally empty shell has one too.", "Energies are from the Fermi level, and states are counted down to −12 eV, or −17 for As 4s, As 4p and S 3p. A shell may have gaps between its marks, so its centre is a mean and needn't be a level. Weight in a distant band can pull a mark far out, and the centre too.", "Densities of states are of both spins, and are converged to about 5%, except beside narrow peaks and in dips. Those at the Fermi level are averaged over about 0.1 eV, so beside a steep edge they take in its tail.", "The rest of the states lies in shells that aren't named, such as most elements' outer s, or in no orbital, as between the atoms. Most metals' empty p shells aren't projected on, so their neighbours' counts and shares take in part of that weight."], "caution": "The crystal's structure or ground state is in some doubt; see the notes after the results.", "values": {"filled_shells": {"Pd 4d": {"electrons_per_atom": 9.0, "centre_eV": -3.89, "lower_mark_eV": -5.9, "upper_mark_eV": -2.2}, "As 4s": {"electrons_per_atom": 1.7, "centre_eV": -11.26, "lower_mark_eV": -14.9, "upper_mark_eV": -4.3}, "As 4p": {"electrons_per_atom": 3.1, "centre_eV": -4.33, "lower_mark_eV": -8.3, "upper_mark_eV": -1.5}, "S 3p": {"electrons_per_atom": 4.5, "centre_eV": -4.36, "lower_mark_eV": -7.2, "upper_mark_eV": -1.5}}, "states_at_the_fermi_level_per_eV_per_atom": 0.53, "mean_states_per_eV_per_atom_in_ranges_from_the_fermi_level": {"−1.5 to 0 eV": 0.24, "−0.3 to 0 eV": 0.51, "0 to 0.3 eV": 0.5, "0 to 1.5 eV": 0.45}, "shares_at_the_fermi_level_percent": {"Pd 4d": 36, "S 3p": 29, "As 4p": 22, "As 4s": 8, "the rest": 6}, "states_at_the_fermi_level_per_eV_per_atom_of_its_element": {"Pd 4d": 0.57, "As 4s": 0.13, "As 4p": 0.35, "S 3p": 0.46}}, "structure": {"cell": {"a": 5.995, "b": 5.987, "c": 5.994}, "sites": [["Pd", "4a", -0.001, 0.2492, 0], ["As", "4a", 0.1111, 0.6366, 0.1129], ["S", "4a", 0.106, 0.1419, 0.3966]], "relaxed_in": "r²SCAN", "starting_structure": "a calculated one from the Alexandria database"}, "ground_state": {"method": "r²SCAN", "program": "our DFT code", "energy_above_hull_meV_per_atom": 12, "magnetic_order": "none"}, "notes_on_the_results": {"notes": ["Within 1.5 eV of the Fermi level the density of states, per eV and atom and averaged over about 0.1 eV, is highest (0.73) at +1.40 eV. Unaveraged, it is under 0.002, as in a gap or a very light band, from about −1.27 to −0.97 eV.", "The remaining notes are on the crystal's structure and ground state.", "The crystal lies 12 meV per atom above another structure of this formula, a measured one (COD 9012262) in space group P2_13."]}, "run_times": {"this_property": ["Our DFT code, r²SCAN single point with density of states (12 atoms, 6×6×6 k-mesh, 11×11×11 k-mesh for the density of states): 45 s on 16 vCPUs (AMD EPYC)."]}}